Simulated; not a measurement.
{"formula": "Gd2Ir3Ge5", "space_group": "Ibam", "property": "electric field gradients and quadrupole couplings", "method": {"name": "r²SCAN", "program": "dft", "known_error": "These runs use the DFT code's usual PAW data, as the ground state did."}, "notes": ["The gradients are for atoms at rest. Vzz is the tensor's principal value of largest size. A coupling is the size of eQVzz/h, for the isotope's tabulated quadrupole moment Q (Stone, IAEA, INDC(NDS)-0833, 2021). A site's number counts its element's sites in the structure's order.", "Spin–orbit coupling is left out, which can move the gradients at and beside Gd and Ir. In our tests it moved some heavy elements' by next to nothing, and Bi's in Bi₂Se₃ by over half.", "The gradient at Gd is less sure than the known error says: in our tests on three metals, Gd's was 0.4 to 1.6 times the measured one.", "The gradients are those of the magnetic state, whose order, uneven filling of the orbitals or slight distortion can give a site a gradient or an asymmetry that the structure's symmetry forbids. Where it makes a site's atoms differ, the largest is given. An NQR line leaves out the hyperfine field of that order, which would split it.", "The remaining notes are on the crystal's structure and ground state.", "r²SCAN can choose the wrong magnetic order in a metal."], "caution": "Some of these results are doubtful; see the notes after them.", "values": {"sites": {"Gd": {"Vzz_1e21_V_per_m2": -5.09, "asymmetry": 0.99, "isotope": "155Gd", "quadrupole_coupling_size_MHz": 156, "highest_NQR_line_MHz": 90.1}, "Ir1": {"Vzz_1e21_V_per_m2": -15.7, "asymmetry": 0.94, "Vzz_axis": "along a", "isotope": "191Ir", "quadrupole_coupling_size_MHz": 309, "highest_NQR_line_MHz": 176}, "Ir2": {"Vzz_1e21_V_per_m2": -6.77, "asymmetry": 0.67, "Vzz_axis": "at 38° to its shortest bond (to Ge)", "isotope": "191Ir", "quadrupole_coupling_size_MHz": 134, "highest_NQR_line_MHz": 71.6}, "Ge1": {"Vzz_1e21_V_per_m2": 6.15, "asymmetry": 0.13, "isotope": "73Ge", "quadrupole_coupling_size_MHz": 29.2, "highest_NQR_line_MHz": 4.85}, "Ge2": {"Vzz_1e21_V_per_m2": 9.5, "asymmetry": 0.62, "isotope": "73Ge", "quadrupole_coupling_size_MHz": 45.0, "highest_NQR_line_MHz": 7.27}, "Ge3": {"Vzz_1e21_V_per_m2": -10.6, "asymmetry": 0.28, "isotope": "73Ge", "quadrupole_coupling_size_MHz": 50.4, "highest_NQR_line_MHz": 8.35}}}, "structure": {"cell": {"a": 10.201, "b": 11.777, "c": 6.02}, "sites": [["Gd", "8j", 0.2264, 0.3665, 0], ["Ir", "4a", 0, 0, 0.25], ["Ir", "8j", 0.1112, 0.6419, 0], ["Ge", "4b", 0.5, 0, 0.25], ["Ge", "8g", 0, 0.2241, 0.25], ["Ge", "8j", 0.1608, 0.0989, 0]], "relaxed_in": "r²SCAN", "starting_structure": "a calculated one from the Open Quantum Materials Database"}, "ground_state": {"method": "r²SCAN", "program": "dft", "energy_above_hull_meV_per_atom": 0, "magnetic_order": "antiferromagnetic", "kind_of_order_is_decided_in_this_method": false}, "notes_on_the_results": {"notes": ["By Löwdin's projections in the DFT code, Ir1's d orbitals hold 8.06 electrons, and dxy + dx²−y² − (dxz + dyz)/2 − dz² is −0.10, with z along the axis of Vzz; Ir2's d orbitals hold 8.10 electrons, and dxy + dx²−y² − (dxz + dyz)/2 − dz² is +0.05, with z along the axis of Vzz. These counts move charge from anions to cations, so they compare only between sites with like neighbours, and to about 0.03 electron. A positive imbalance makes Vzz more positive, but uneven p orbitals, which aren't counted, often outweigh it.", "The gradient at Ir1 and Ir2 is less sure than the known error says.", "At Gd, Ge1, Ge2 and Ge3, a coarser mesh of k-points may change the gradient by up to a quarter, or by 0.04 × 10²¹ V/m² where it is small.", "Where the asymmetry is near 1, Vzz's sign and axis say little.", "The remaining notes are on the crystal's structure and ground state.", "The magnetic order is undecided, since the lowest states are too close to rank with confidence."]}, "run_times": {"this_property": ["r²SCAN single point with electric field gradients (20 atoms, 540 k-points, spin-polarised): 12 min on 16 vCPUs (Intel Xeon).", "r²SCAN single point with electric field gradients on a coarser k-mesh as a check (20 atoms, 288 k-points, spin-polarised): 6.4 min on 16 vCPUs (Intel Xeon).", "r²SCAN single point (20 atoms, 288 k-points, spin-polarised): 3.5 min on 16 vCPUs (AMD EPYC).", "Together these used 5.9 vCPU-hours."]}}